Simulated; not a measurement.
{"formula": "C14H7N3O6", "space_group": "P2/c", "property": "spin–orbit splittings at the band edges", "method": {"name": "r²SCAN with spin–orbit coupling", "program": "dft", "known_error": "In our tests on 11 semiconductors with no atom heavier than tellurium, r²SCAN's split-off energies were typically 5% under the measured ones (in Carrier and Wei, arXiv:cond-mat/0403409), while its gaps are usually too narrow, and its spin splittings have had only one test against measurement (Sakano et al., arXiv:1205.3005)."}, "notes": ["The bands, and so the gap, were made self-consistent with spin–orbit coupling, with no atom moved.", "The crystal has an inversion, which with time reversal keeps every level twofold, so no band's spins are split.", "Coordinates of k are in the reciprocal axes of the conventional cell.", "The remaining notes are on the crystal's structure and ground state.", "In a crystal of molecules, the gap in r²SCAN+rVV10 was typically 35 to 45% narrower than by G₀W₀ in our tests."], "values": {"r²SCAN_gap_without_the_coupling_eV": 2.36, "r²SCAN_gap_with_the_coupling_eV": 2.36, "valence_top_at": "near k = (0.5, 0.46, 0)", "conduction_bottom_at": "zone-boundary point k = (0, 0.5, 0)", "valence_spin_splitting_meV": 0, "valence_spin_splitting_coefficient_α_eV_Å": 0, "conduction_spin_splitting_meV": 0, "conduction_spin_splitting_coefficient_α_eV_Å": 0}, "structure": {"cell": {"a": 5.013, "b": 12.492, "c": 10.428, "beta": 106.83}, "sites": [["C", "2e", 0, 0.0124, 0.25], ["C", "2e", 0, 0.7894, 0.25], ["C", "4g", 0.0823, 0.49, 0.2063], ["C", "4g", 0.0844, 0.3003, 0.2074], ["C", "4g", 0.1458, 0.1882, 0.181], ["C", "4g", 0.1692, 0.3944, 0.1617], ["C", "4g", 0.2281, 0.1529, 0.8238], ["C", "4g", 0.2354, 0.042, 0.8246], ["H", "2e", 0, 0.7031, 0.25], ["H", "4g", 0.1475, 0.435, 0.6724], ["H", "4g", 0.2989, 0.3939, 0.0946], ["H", "4g", 0.4183, -0.0016, 0.8811], ["O", "4g", 0.29, 0.1528, 0.1159], ["O", "4g", 0.3193, 0.1596, 0.5406], ["O", "4g", 0.4608, 0.3097, 0.9044], ["N", "2e", 0, 0.1254, 0.25], ["N", "4g", 0.4742, 0.2118, 0.9024]], "relaxed_in": "r²SCAN+rVV10", "starting_structure": "a measured one from the Crystallography Open Database"}, "ground_state": {"method": "r²SCAN+rVV10", "program": "dft", "energy_above_hull_meV_per_atom": 435, "magnetic_order": "none"}, "notes_on_the_results": {"notes": ["Without the coupling, neither edge is a threefold level that lies clear of the other bands, so no split-off energy is given."]}, "run_times": {"this_property": ["r²SCAN single point, 2 runs (60 atoms): 5 s (20 k-points) and 10 s (81 k-points) on 16 vCPUs (AMD EPYC).", "r²SCAN single point with band energies, 2 runs (60 atoms, 20 k-points): 11 s (bands at 31 k-points) and 14 s (bands at 60 k-points) on 16 vCPUs (AMD EPYC).", "r²SCAN+SOC single point with band energies (60 atoms, 20 k-points, with a search for the band edges over many further k-points): 40 s on 16 vCPUs (Intel Xeon).", "Together these used 21 vCPU-minutes."]}}